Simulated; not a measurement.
{"material": "amorphous Fe₃₇B₃₂Co₃₁", "nominal_atomic_percent": {"B": 32.0, "Co": 31.0, "Fe": 37.0}, "how_its_cells_were_made": "The learned potential PET-OMat-S 1.0 cooled 4 melts of about 98 atoms (starting temperature 2600 to 2800 K) at 70 to 78 K/ps, with its pressure corrected to DFT's, to 45% of their starting temperature, and then to 300 K in a few ps. VASP, in r²SCAN at one k-point, with collinear spin from a ferromagnetic start, then relaxed each glass's atoms and volume at 0 K. So fast a quench leaves more disorder than a real glass has, and the composition may really crystallise or unmix.", "cell": "Number 2 of 4. One cell's values scatter about the glass's.", "atoms_in_the_cell": {"B": 32, "Co": 30, "Fe": 37}, "structure": {"method": "A learned potential's quench, relaxed in r²SCAN by VASP.", "cubic_cell_side_angstrom": 9.749, "positions_angstrom": {"B": [[3.92, 5.68, 6.5], [0.87, 5.73, 9.0], [7.55, 7.13, 5.74], [8.46, 8.81, 2.2], [6.17, 8.95, 9.24], [9.05, 4.37, 5.4], [4.53, 8.51, 5.83], [2.86, 8.8, 1.94], [0.02, 2.69, 1.91], [2.68, 1.12, 4.88], [4.47, 9.39, 2.64], [4.02, 5.75, 9.63], [0.77, 5.62, 2.3], [1.25, 1.74, 8.66], [9.09, 8.34, 8.71], [4.48, 7.85, 1.81], [9.49, 2.65, 5.16], [6.71, 7.39, 4.2], [6.84, 0.91, 4.32], [0.68, 1.14, 1.72], [5.5, 5.82, 4.0], [5.62, 2.29, 4.54], [7.42, 2.1, 8.58], [7.58, 4.92, 2.09], [3.74, 1.82, 0.69], [4.91, 2.94, 7.67], [6.89, 6.02, 9.29], [6.59, 3.4, 7.61], [2.22, 5.35, 6.13], [3.1, 9.13, 8.59], [9.35, 4.54, 8.4], [0.91, 7.87, 4.3]], "Co": [[1.81, 2.59, 0.72], [0.65, 5.92, 4.42], [9.12, 7.99, 6.64], [6.61, 8.97, 5.66], [9.32, 9.57, 0.55], [1.34, 7.75, 8.18], [3.27, 3.76, 6.81], [0.39, 5.6, 6.84], [5.79, 4.72, 0.75], [0.54, 7.25, 0.8], [7.59, 2.95, 1.6], [7.58, 2.83, 4.56], [8.64, 8.38, 4.27], [3.97, 3.42, 1.86], [4.13, 1.78, 6.22], [7.06, 0.64, 0.66], [5.32, 5.2, 8.02], [2.17, 5.21, 0.78], [8.53, 1.02, 2.84], [6.58, 9.09, 2.97], [5.53, 6.65, 5.86], [3.28, 1.53, 8.48], [2.94, 1.08, 2.44], [5.12, 9.73, 7.68], [8.76, 6.4, 8.79], [0.89, 9.57, 5.28], [3.63, 2.83, 4.17], [5.59, 2.37, 9.56], [5.37, 7.16, 0.11], [0.77, 9.09, 2.64]], "Fe": [[4.51, 9.62, 0.49], [9.21, 2.06, 9.66], [8.85, 2.93, 7.14], [7.59, 4.1, 9.18], [7.63, 7.92, 0.5], [0.99, 1.74, 3.81], [9.19, 4.08, 3.26], [3.52, 5.27, 4.46], [2.41, 7.3, 5.79], [7.71, 0.14, 8.08], [9.53, 4.6, 0.85], [6.48, 1.65, 6.5], [7.68, 5.24, 6.87], [1.84, 3.92, 2.79], [4.15, 5.78, 2.08], [5.54, 4.12, 5.71], [1.39, 3.81, 5.17], [2.92, 7.53, 0.29], [2.9, 9.53, 6.6], [4.17, 7.54, 7.77], [0.4, 0.17, 7.79], [3.7, 3.77, 9.29], [1.43, 1.9, 6.5], [8.79, 6.66, 2.57], [4.65, 7.67, 3.87], [8.63, 0.79, 5.67], [2.77, 8.96, 4.07], [5.55, 1.57, 2.37], [5.86, 4.01, 3.18], [1.41, 3.71, 8.32], [2.2, 6.94, 2.83], [7.57, 5.5, 4.4], [4.76, 0.43, 4.52], [2.68, 5.76, 8.11], [6.42, 6.58, 2.29], [1.88, 0.11, 0.32], [6.84, 7.55, 7.76]]}}, "density": {"method": "The volume that VASP's r²SCAN gave after the learned potential's quench.", "known_error": "Against 31 measured amorphous metals it was 3% high on average, and its root-mean-square error in a change was 9%.", "g_per_cm3": 7.49}}